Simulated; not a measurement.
{"material": "amorphous SiO₂/largely crystalline HfO₂ with an oxide layer of 75% Li and 25% Eu", "family": "dipole layers between amorphous silica and largely crystalline hafnia", "design": {"dopant": "Li", "codopant": "Eu", "share": 25}, "added_cations_1e14_per_cm2": {"Eu": 1.81, "Li": 5.44}, "method": "Learned potentials made this structure. NEP89 quenched the two films, and PET-MAD relaxed them, and then, with every mass set to 25 u, melted the middle of the stack at 5000 K, held it at 3200 K for 4.5 ps, cooled it to 1400 K in 9 ps and then to 100 K, and relaxed it. r²SCAN in VASP at 420 eV (PAW, Γ point, dipole correction) then relaxed it for up to 12 steps, towards 0.12 eV/Å. Atoms tagged 0 stayed where the potentials put them, and those tagged 2 moved as one body. A threshold shift is the vacuum step of a blank, which is the same stack with a layer of HfO₂, less this stack's. The learned potential is poor for open 4f shells, so it melted Y in place of Eu, and only the DFT relaxation tells the two apart. There Eu is trivalent, with its 4f electrons held in the core, so their levels are left out of the gap. Our DFT code has no PAW file of Eu, Gd or Yb with 4f in the core, so VASP calculated these cells. The undoped ones are our DFT code's.", "check_against_measurements": "This method missed its check: for six elements, differences between mean shifts were 0.32 V off, where 0.25 was allowed and predicting no change gives 0.44. That supports a large change's direction, and not its size. The other quantities are unchecked. No measured shift was compared for Eu. No measured shift was compared for Li.", "limits": "There is no silicon channel, gate metal or fixed charge, and the layer was put at the interface by hand. The potentials have no explicit long-range electrostatics. PET-MAD's energies favour large dipoles more than r²SCAN's do, so it probably exaggerates differences between layers. The slab's free faces can set its gap. The melt's height is fixed by an assumed volume for each oxide, which the added thickness mostly repeats.", "note": "This is one small glass. Its step scatters from glass to glass by 0.6 to 1.2 V, depending on the layer, so only the mean of many is a prediction. A state's shares are of its weight inside VASP's PAW spheres, and another division would give other shares.", "zero_of_the_shifts": "The blank only adds HfO₂ to HfO₂, which should shift nothing, yet its vacuum step lies 0.26 ± 0.05 V from that of the stack with no layer, for an unknown cause. So the zero of these shifts is unsure by about that much, and those from the blank were mostly more negative than the measured ones.", "threshold_shift_of_all_cells_V": {"mean": -0.708, "standard_error": 0.075, "cells": 128, "mean_from_the_stack_with_no_layer": -0.443}, "r2SCAN": {"vacuum_step_hafnia_less_silica_eV": 0.186, "slab_gap_eV": 3.911, "highest_filled_state_shares": {"O": 0.91, "Si": 0.0, "Hf": 0.05, "Li": 0.0, "Eu": 0.03}, "lowest_empty_state_shares": {"O": 0.6, "Si": 0.33, "Hf": 0.02, "Li": 0.02, "Eu": 0.02}, "threshold_shift_V": -1.476, "largest_force_left_eV_per_angstrom": 0.113, "dopants": {"Eu": {"effective_coordination_number": 5.4, "oxygen_bond_angstrom": 2.287, "share_of_its_oxygens_on_Si": 0.2, "share_of_its_oxygens_on_Hf": 0.8}, "Li": {"effective_coordination_number": 3.26, "oxygen_bond_angstrom": 2.003, "share_of_its_oxygens_on_Si": 0.53, "share_of_its_oxygens_on_Hf": 0.65}}, "Si_O_Si_bridges": 45, "oxygens_on_one_Si": 6, "O_O_bonds": 0}, "structure_from_the_learned_potentials": {"cell_angstrom": [10.5, 10.5, 28.0], "elements": "O Si O Si O O O Si Si Si Si O O O O O O O Si O O O O O O O O Si Si O O O Si Si Si Si O O O O O Si O Si Si O O Si O O O Si Si Si O O Si O O O O O O O O O O Si Si O O Si O O O Hf Hf O O O O Hf Hf O O Hf O O O Hf Hf O Hf O O O O O O Hf Hf Hf O Hf Hf O O O O O O O O O Hf Hf Hf O O O O Hf Hf O O O Hf O O Hf O Hf Hf O Hf O O O O Hf O O O O O O Li O O Li Eu Li O Eu Li O Li Li", "tags": "00011100100010000111001100100010110000110000111000011111110011111011111012211122112222122111112111222211121111111112222122222211112121212212222211111111111111", "positions_angstrom": [[5.39, 8.342, 5.831], [2.246, 3.444, 5.915], [2.34, 6.485, 7.899], [2.629, 9.317, 11.258], [8.938, 5.33, 10.612], [6.295, 9.025, 12.937], [1.194, 2.421, 5.197], [0.856, 8.887, 6.413], [7.684, 4.443, 10.09], [4.861, 2.137, 6.529], [2.404, 6.354, 6.27], [0.125, 1.775, 7.522], [9.658, 9.222, 10.344], [1.341, 10.381, 5.976], [5.27, 7.155, 8.146], [6.27, 3.005, 6.541], [5.158, 4.375, 8.39], [3.462, 3.045, 10.188], [2.576, 1.798, 10.758], [5.223, 6.681, 12.486], [3.773, 2.955, 5.622], [7.704, 4.504, 8.425], [9.576, 8.515, 13.04], [3.505, 4.768, 12.143], [3.962, 6.274, 5.901], [1.108, 8.76, 8.011], [2.46, 8.223, 10.06], [6.443, 4.4, 7.394], [5.823, 9.786, 6.444], [7.312, 9.922, 5.856], [7.529, 0.267, 10.252], [1.628, 7.661, 5.675], [5.148, 5.108, 12.087], [7.146, 1.683, 10.885], [0.986, 2.712, 8.502], [5.941, 8.342, 9.002], [6.418, 5.698, 6.402], [5.719, 9.681, 8.073], [3.201, 0.318, 10.847], [8.273, 0.076, 14.555], [4.353, 1.982, 8.08], [0.433, 1.247, 6.019], [5.031, 0.62, 5.971], [8.786, 10.09, 6.408], [8.51, 1.072, 13.364], [5.294, 8.42, 10.46], [3.637, 8.73, 12.374], [1.553, 7.498, 8.912], [9.752, 8.802, 6.145], [9.444, 0.815, 5.556], [1.853, 4.984, 5.58], [2.05, 4.064, 12.509], [0.013, 5.143, 10.214], [5.201, 8.298, 12.095], [9.566, 0.53, 12.197], [0.732, 0.818, 15.201], [10.085, 9.485, 11.892], [5.823, 2.257, 10.18], [0.121, 3.906, 9.149], [8.699, 10.322, 8.024], [7.551, 8.266, 9.211], [6.234, 4.878, 10.803], [5.805, 4.361, 13.32], [0.447, 6.578, 9.636], [1.329, 1.72, 9.734], [2.088, 3.343, 7.514], [2.026, 2.436, 12.154], [8.388, 9.646, 9.445], [4.748, 3.008, 9.226], [8.186, 2.932, 10.586], [7.15, 1.562, 12.514], [5.295, 6.881, 6.544], [6.24, 9.339, 17.012], [7.844, 0.635, 22.799], [7.516, 9.385, 20.985], [4.954, 5.739, 18.742], [10.143, 2.416, 18.703], [0.786, 7.59, 19.068], [10.284, 0.64, 22.748], [4.987, 9.391, 20.789], [0.895, 4.711, 11.512], [0.278, 2.702, 15.163], [1.153, 4.135, 21.274], [2.593, 4.134, 22.801], [5.034, 7.639, 22.747], [8.989, 5.885, 22.374], [8.65, 7.672, 18.98], [7.844, 4.135, 22.803], [2.266, 2.385, 20.986], [2.617, 4.643, 16.884], [7.424, 7.576, 17.272], [4.091, 0.952, 17.942], [7.701, 4.093, 17.27], [6.235, 0.59, 19.227], [2.594, 0.634, 22.8], [8.723, 5.917, 17.154], [6.898, 7.302, 15.132], [1.085, 0.923, 19.082], [7.516, 2.386, 20.987], [3.738, 5.884, 22.375], [3.739, 9.383, 22.374], [6.403, 4.136, 21.276], [3.287, 9.096, 17.629], [10.095, 5.783, 18.656], [9.76, 9.333, 18.656], [2.266, 9.385, 20.986], [3.954, 3.914, 18.183], [5.898, 7.615, 18.998], [6.127, 5.718, 17.104], [0.934, 4.128, 19.125], [7.321, 4.321, 15.306], [6.291, 4.185, 19.176], [1.785, 2.824, 16.572], [1.2, 9.584, 11.942], [5.283, 2.354, 18.643], [1.152, 0.635, 21.275], [8.99, 2.385, 22.376], [10.284, 4.14, 22.744], [10.238, 2.392, 20.79], [8.843, 8.879, 16.749], [7.844, 7.635, 22.8], [1.153, 7.635, 21.272], [8.989, 9.385, 22.375], [2.593, 7.633, 22.798], [10.237, 9.394, 20.789], [10.237, 5.894, 20.789], [5.015, 9.576, 18.51], [0.697, 9.454, 17.248], [9.01, 0.697, 18.552], [1.865, 7.737, 17.254], [2.266, 5.883, 20.986], [5.868, 5.612, 15.036], [6.403, 7.635, 21.274], [0.96, 5.787, 17.042], [6.402, 0.634, 21.274], [3.298, 6.397, 17.933], [7.516, 5.884, 20.988], [10.284, 7.64, 22.745], [3.806, 5.386, 15.408], [3.738, 2.384, 22.376], [4.988, 2.391, 20.792], [5.034, 4.139, 22.747], [5.034, 0.636, 22.746], [4.987, 5.894, 20.791], [9.253, 2.509, 13.687], [8.907, 4.046, 18.953], [6.576, 9.427, 14.918], [1.464, 4.113, 14.009], [9.526, 2.957, 16.699], [7.361, 3.394, 13.745], [10.246, 9.301, 15.146], [7.434, 0.593, 17.454], [6.638, 2.379, 17.236], [2.128, 0.613, 17.2], [2.523, 6.621, 14.434], [1.528, 7.908, 15.304], [10.124, 2.398, 11.771], [7.774, 8.003, 13.449]]}, "structure_after_r2SCAN": {"cell_angstrom": [10.5, 10.5, 28.0], "elements": "O Si O Si O O O Si Si Si Si O O O O O O O Si O O O O O O O O Si Si O O O Si Si Si Si O O O O O Si O Si Si O O Si O O O Si Si Si O O Si O O O O O O O O O O Si Si O O Si O O O Hf Hf O O O O Hf Hf O O Hf O O O Hf Hf O Hf O O O O O O Hf Hf Hf O Hf Hf O O O O O O O O O Hf Hf Hf O O O O Hf Hf O O O Hf O O Hf O Hf Hf O Hf O O O O Hf O O O O O O Li O O Li Eu Li O Eu Li O Li Li", "tags": "00011100100010000111001100100010110000110000111000011111110011111011111012211122112222122111112111222211121111111112222122222211112121212212222211111111111111", "positions_angstrom": [[5.39, 8.342, 5.831], [2.246, 3.444, 5.915], [2.34, 6.485, 7.899], [2.705, 9.327, 11.234], [8.995, 5.326, 10.624], [6.398, 9.189, 12.845], [1.194, 2.421, 5.197], [0.856, 8.887, 6.413], [7.747, 4.448, 10.081], [4.861, 2.137, 6.529], [2.404, 6.354, 6.27], [0.125, 1.775, 7.522], [9.708, 9.254, 10.294], [1.341, 10.381, 5.976], [5.27, 7.155, 8.146], [6.27, 3.005, 6.541], [5.158, 4.375, 8.39], [3.47, 3.068, 10.146], [2.619, 1.821, 10.751], [5.423, 6.766, 12.517], [3.773, 2.955, 5.622], [7.704, 4.504, 8.425], [9.672, 8.594, 12.984], [3.687, 4.846, 12.021], [3.962, 6.274, 5.901], [1.108, 8.76, 8.011], [2.483, 8.221, 10.046], [6.443, 4.4, 7.394], [5.823, 9.786, 6.444], [7.312, 9.922, 5.856], [7.545, 0.27, 10.265], [1.628, 7.661, 5.675], [5.314, 5.183, 12.12], [7.212, 1.711, 10.884], [0.986, 2.712, 8.502], [5.941, 8.342, 9.002], [6.418, 5.698, 6.402], [5.719, 9.681, 8.073], [3.249, 0.344, 10.805], [8.546, 0.285, 14.537], [4.353, 1.982, 8.08], [0.433, 1.247, 6.019], [5.031, 0.62, 5.971], [8.786, 10.09, 6.408], [8.735, 1.242, 13.314], [5.304, 8.421, 10.451], [3.721, 8.775, 12.349], [1.553, 7.498, 8.912], [9.752, 8.802, 6.145], [9.444, 0.815, 5.556], [1.853, 4.984, 5.58], [2.235, 4.193, 12.406], [0.057, 5.157, 10.198], [5.294, 8.374, 12.099], [9.706, 0.62, 12.105], [1.178, 1.1, 14.98], [10.16, 9.55, 11.828], [5.84, 2.256, 10.213], [0.121, 3.906, 9.149], [8.699, 10.322, 8.024], [7.557, 8.275, 9.2], [6.325, 4.904, 10.801], [5.939, 4.454, 13.374], [0.426, 6.596, 9.596], [1.335, 1.75, 9.763], [2.088, 3.343, 7.514], [2.115, 2.532, 12.141], [8.396, 9.655, 9.451], [4.782, 3.0, 9.235], [8.236, 2.924, 10.472], [7.325, 1.683, 12.512], [5.295, 6.881, 6.544], [6.835, 9.707, 16.871], [8.518, 0.997, 22.596], [8.19, 9.747, 20.783], [5.478, 6.04, 18.599], [10.822, 2.747, 18.447], [1.388, 7.972, 18.892], [10.959, 1.002, 22.545], [5.661, 9.754, 20.586], [1.054, 4.785, 11.418], [0.602, 2.926, 15.019], [1.828, 4.497, 21.072], [3.267, 4.496, 22.598], [5.708, 8.002, 22.545], [9.664, 6.248, 22.172], [9.264, 7.961, 18.835], [8.518, 4.497, 22.6], [2.941, 2.747, 20.784], [2.918, 4.844, 17.206], [7.899, 7.892, 17.104], [4.683, 1.256, 17.83], [8.224, 4.424, 17.111], [6.881, 0.943, 19.033], [3.268, 0.996, 22.598], [9.18, 6.262, 16.977], [7.14, 7.597, 15.064], [1.741, 1.252, 18.909], [8.19, 2.749, 20.784], [4.412, 6.247, 22.173], [4.413, 9.746, 22.171], [7.078, 4.499, 21.073], [3.953, 9.355, 17.372], [10.556, 6.237, 18.486], [10.372, 9.639, 18.488], [2.94, 9.747, 20.783], [4.511, 4.193, 18.22], [6.496, 7.945, 18.802], [6.593, 6.039, 16.981], [1.673, 4.523, 18.922], [7.72, 4.723, 15.162], [6.94, 4.518, 18.974], [1.936, 3.095, 16.654], [1.278, 9.626, 11.908], [5.887, 2.671, 18.485], [1.827, 0.998, 21.072], [9.664, 2.748, 22.173], [10.959, 4.503, 22.542], [10.913, 2.754, 20.588], [9.405, 9.137, 16.64], [8.519, 7.997, 22.597], [1.828, 7.998, 21.07], [9.663, 9.747, 22.172], [3.268, 7.996, 22.596], [10.912, 9.757, 20.586], [10.912, 6.256, 20.586], [5.618, 9.927, 18.356], [1.288, 9.733, 17.064], [9.705, 1.045, 18.317], [2.479, 8.037, 17.091], [2.94, 6.246, 20.783], [6.128, 5.863, 15.008], [7.078, 7.998, 21.072], [1.405, 6.165, 16.887], [7.077, 0.997, 21.071], [3.723, 6.655, 18.013], [8.191, 6.247, 20.786], [10.959, 8.002, 22.542], [4.122, 5.502, 15.574], [4.413, 2.746, 22.174], [5.663, 2.753, 20.589], [5.708, 4.502, 22.544], [5.709, 0.999, 22.544], [5.662, 6.256, 20.588], [9.54, 2.66, 13.568], [9.613, 4.399, 18.705], [6.875, 9.678, 14.871], [1.731, 4.365, 13.923], [9.856, 3.198, 16.494], [7.582, 3.59, 13.773], [10.761, 9.486, 14.965], [8.052, 0.954, 17.197], [7.132, 2.733, 16.997], [2.728, 0.896, 16.965], [2.49, 6.317, 14.672], [2.041, 8.11, 15.154], [10.456, 2.383, 11.739], [7.903, 8.165, 13.403]]}, "run_times": ["melt and quench of 2 cells with the learned potential PET-MAD, 64 runs (158 atoms): 2,385 to 8,023 s each on 4 vCPUs (AMD EPYC, Intel Xeon).", "r²SCAN relaxation in VASP, 128 runs (158 atoms): 841 to 3,343 s each on 16 vCPUs (AMD EPYC, Intel Xeon).", "HSE06 single point in VASP, 4 runs (158 atoms): 1,158 to 1,667 s each on 16 vCPUs (AMD EPYC, Intel Xeon)."]}